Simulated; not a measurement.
{"formula": "NpVI6", "space_group": "P-31m", "property": "electric field gradients and quadrupole couplings", "method": {"name": "r²SCAN+U+rVV10 (U = 1 eV on V)", "program": "dft", "known_error": "In our tests on 74 crystals, none a known magnet or with a U, 83 quadrupole couplings lay typically 10% from the measured ones, but small ones can be far off, and in four salts with nearly degenerate d orbitals Fe's Mössbauer splittings were mostly 1.6 to 3 times too large."}, "notes": ["The gradients are for atoms at rest. Vzz is the tensor's principal value of largest size. A coupling is the size of eQVzz/h, for the isotope's tabulated quadrupole moment Q (Stone, IAEA, INDC(NDS)-0833, 2021).", "Spin–orbit coupling is left out, which can move the gradients at and beside Np and I. In our tests it moved some heavy elements' by next to nothing, and Bi's in Bi₂Se₃ by over half.", "The gradients are those of the magnetic state, whose order, uneven filling of the orbitals or slight distortion can give a site a gradient or an asymmetry that the structure's symmetry forbids. Where it makes a site's atoms differ, the largest is given. An NQR line leaves out the hyperfine field of that order, which would split it.", "The remaining notes are on the crystal's structure and ground state.", "A partly filled 5f shell has several states in r²SCAN, and a calculation can end in one that is up to 0.1 eV per atom above the lowest, with another gap and another ranking of the magnetic orders. An order of the 5f electrons can distort a crystal far more here than it really does: in our tests it strained a cubic one by 3.5%.", "The ground state's moments on neptunium are the spins alone, without the orbital moments that spin–orbit coupling brings. The real moments on neptunium, and their order, may be quite different, or they may vanish.", "r²SCAN puts the filled 5f levels of neptunium too high and the empty ones too low, so the real gap may be much wider than r²SCAN's, as it was by 1.5 to 2 eV in our tests of three dioxides.", "r²SCAN+U+rVV10 can choose the wrong magnetic order, or give one to a crystal that really has none."], "values": {"sites": {"Np": {"Vzz_1e21_V_per_m2": null}, "V": {"Vzz_1e21_V_per_m2": 0.57, "asymmetry": 0.01, "isotope": "51V", "quadrupole_coupling_size_MHz": 0.721, "highest_NQR_line_MHz": 0.155}, "I": {"Vzz_1e21_V_per_m2": -23.2, "asymmetry": 0.5, "Vzz_axis": "at right angles to c", "isotope": "127I", "quadrupole_coupling_size_MHz": 386, "highest_NQR_line_MHz": 111}}}, "structure": {"cell": {"a": 7.25, "c": 7.058}, "sites": [["Np", "1a", 0, 0, 0], ["V", "1b", 0, 0, 0.5], ["I", "6k", 0.3218, 0, 0.2661]], "relaxed_in": "r²SCAN+U+rVV10 (U = 1 eV on V)", "starting_structure": "a calculated one from the Alexandria database"}, "ground_state": {"method": "r²SCAN+U+rVV10", "program": "dft", "energy_above_hull_meV_per_atom": 1, "magnetic_order": "antiferromagnetic"}, "notes_on_the_results": {"notes": ["In 10²¹ V/m², Vzz comes out as −13.6 (asymmetry 0.00) at Np. That isn't given as a value, since the f shell may be partly filled, and this calculation can't be relied on for which of its orbitals are filled.", "By Löwdin's projections, I's p orbital along the axis of Vzz holds 1.85 electrons, and the two across it 1.69 each on average. These counts move charge from anions to cations, so they compare only between sites with like neighbours, and to about 0.03 electron. In our tests an imbalance of under 0.2 electron followed the gradient poorly.", "The remaining notes are on the crystal's structure and ground state.", "The crystal's relaxation began in space group C2/m with 8 atoms in the primitive cell, and ended within 0.03 Å of the higher symmetry of space group P-31m."]}, "run_times": {"this_property": ["r²SCAN+U+rVV10 single point with electric field gradients (16 atoms, 72 k-points, spin-polarised): 3.6 min on 16 vCPUs (Intel Xeon).", "r²SCAN+U+rVV10 single point (16 atoms, 72 k-points, spin-polarised): 4.2 min on 16 vCPUs (Intel Xeon).", "Together these used 2.1 vCPU-hours."]}}